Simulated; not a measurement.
{"formula": "Sr2FeTeO6", "space_group": "P-1", "property": "altermagnetism and spin splitting", "method": {"name": "r²SCAN+U (U = 2.5 eV on Fe)", "program": "dft", "known_error": "Its classing of a given order agreed with a second analysis for all 137 antiferromagnets in our tests, so it is as sure as the calculated order and structure."}, "notes": ["The values leave out spin–orbit coupling.", "The remaining notes are on the crystal's structure and ground state.", "In our tests on oxides, the gap in r²SCAN with a U missed measured ones by 0.5 eV on average, and was about as often too wide as too narrow.", "r²SCAN+U can choose the wrong magnetic order, or give one to a crystal that really has none.", "With a U, an order of the d orbitals can distort a crystal far more than it really does."], "values": {"is_altermagnet": false, "largest_spin_moment_within_a_sphere_μB": 3.4}, "structure": {"cell": {"a": 5.616, "b": 5.631, "c": 5.638, "alpha": 91.07, "beta": 119.08, "gamma": 119.17}, "sites": [["Sr", "2i", 0.4926, 0.2453, 0.7454], ["Fe", "1a", 0, 0, 0], ["Te", "1g", 0, 0.5, 0.5], ["O", "2i", 0.0039, 0.2304, 0.2858], ["O", "2i", 0.0746, 0.3272, 0.7965], ["O", "2i", 0.47, 0.7722, 0.6949]], "relaxed_in": "r²SCAN+U (U = 2.5 eV on Fe)", "starting_structure": "a calculated one from the Alexandria database"}, "ground_state": {"method": "r²SCAN+U", "program": "dft", "energy_above_hull_meV_per_atom": 18, "magnetic_order": "antiferromagnetic"}, "notes_on_the_results": {"notes": ["In the calculated order, spins are opposed in all of the Fe–Fe pairs at 5.63 Å and in 1/3 at 5.69 Å. The real crystal's pattern can be another.", "It isn't an altermagnet, since a translation takes one spin's atoms to the other's, which makes the two spins' bands the same at every k-point. None of the orders that were searched is one.", "The remaining notes are on the crystal's structure and ground state.", "The crystal's relaxation began in space group C2/m with 10 atoms in the primitive cell, and didn't keep that symmetry."]}}